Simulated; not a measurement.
{"formula": "Cu2SnF8", "space_group": "C2/m", "property": "electronic permittivity and Born charges", "method": {"name": "HSE06 perturbation theory, with the ions held, on the structure from r²SCAN, in its magnetic order", "program": "dft", "known_error": "In our tests of HSE06 on 15 magnetic insulators, beside four in which it gave no value or didn't finish, the electronic permittivity was typically 6% from the measured one, and no crystal's mean error was much over 10%, except in two compounds of Eu, whose values were 20 and 51% too high."}, "notes": ["The indices and the reflectance, at normal incidence, hold well below the gap and above the vibrations, and the polarisability is by Clausius and Mossotti's relation. A single permittivity is a mean over directions, and the single index and the reflectance follow from the mean electronic permittivity. The principal indices are listed lowest first, and the birefringence is their spread.", "Tensors have x along a and y in the plane of a and b, and a Born tensor is that of the atom at its site's listed position, with a row for each direction of the field. An element's sites are numbered in the structure's order.", "The structure's stability wasn't tested in HSE06.", "The values leave out spin–orbit coupling.", "The remaining notes are on the crystal's structure and ground state.", "r²SCAN can choose the wrong magnetic order, or give one to a crystal that really has none."], "caution": "Some of these results are doubtful; see the notes after them.", "structure": {"cell": {"a": 8.856, "b": 6.785, "c": 4.556, "beta": 92.6}, "sites": [["Cu", "4i", 0.3836, 0, 0.7397], ["Sn", "2a", 0, 0, 0], ["F", "4i", 0.1692, 0, 0.7283], ["F", "4i", 0.4079, 0, 0.2524], ["F", "8j", 0.1105, 0.2051, 0.2284]], "relaxed_in": "r²SCAN", "starting_structure": "a calculated one from the Alexandria database"}, "values": {"electronic_permittivity": 2.33, "refractive_index": 1.53, "principal_refractive_indices": [1.489, 1.539, 1.549], "birefringence": 0.06, "reflectance_below_the_gap": 0.043, "electronic_polarisability_Å3_per_formula_unit": 10.0, "electronic_permittivity_tensor": [[2.4, 0, -0.03], [0, 2.37, 0], [-0.03, 0, 2.22]], "born_charges_e": [{"site": "Cu", "mean": 2.21, "tensor": [[2.33, 0, -0.02], [0, 2.3, 0], [-0.17, 0, 2.0]]}, {"site": "Sn", "mean": 3.98, "tensor": [[4.08, 0, -0.32], [0, 4.22, 0], [0.07, 0, 3.63]]}, {"site": "F1", "mean": -1.07, "tensor": [[-1.79, 0, 0.34], [0, -0.63, 0], [0.3, 0, -0.8]]}, {"site": "F2", "mean": -1.05, "tensor": [[-1.08, 0, 0.04], [0, -0.68, 0], [0.13, 0, -1.38]]}, {"site": "F3", "mean": -1.04, "tensor": [[-0.75, -0.19, -0.1], [-0.25, -1.55, -0.29], [-0.14, -0.3, -0.81]]}]}, "ground_state": {"method": "r²SCAN", "program": "dft", "energy_above_hull_meV_per_atom": 49, "magnetic_order": "antiferromagnetic"}, "notes_on_the_results": {"notes": ["Where the gap without exact exchange is narrow or closed, as it is here, HSE06's electronic permittivity can be far off.", "The remaining notes are on the crystal's structure and ground state.", "Without a U, the gap in r²SCAN of a compound with moments on an open d shell can be several times too narrow."]}, "run_times": {"this_property": ["HSE06 single point (22 atoms, 36 k-points, spin-polarised): 40 s on 16 vCPUs (Intel Xeon).", "HSE06 DFPT permittivity and Born charges with their ground state (22 atoms, 36 k-points, further k-points of its own for the field's response, spin-polarised): 7.7 min on 32 vCPUs (Intel Xeon).", "Together these used 4.3 vCPU-hours."]}}